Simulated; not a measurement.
{"material": "amorphous Si₅₄N₄₆ at 2.725 g/cm³", "nominal_atomic_percent": {"N": 46.0, "Si": 54.0}, "how_its_cells_were_made": "Learned potentials (NEPs) cooled 6 melts of about 100 atoms (starting temperature 3600 to 4200 K) at 6.3 to 29 K/ps, at the stated density. Of several coolings of each, the amorphous one of lowest energy was annealed by the learned potential PET-MAD. The amorphous ones were 6 from NEP89. VASP, in r²SCAN+rVV10 without spin, then relaxed each glass's atoms at 0 K. Springs hindered gas molecules from forming while it was hot. The density is an input. So fast a quench leaves far more dangling bonds than a real film has, and the composition may really crystallise or unmix.", "cell": "Number 2 of 6. One cell's values scatter about the glass's.", "atoms_in_the_cell": {"N": 46, "Si": 54}, "structure": {"method": "A learned potential's quench, last relaxed in r²SCAN+rVV10 by our DFT code.", "cubic_cell_side_angstrom": 10.961, "positions_angstrom": {"N": [[6.25, 0.77, 9.83], [8.19, 0.67, 3.2], [5.32, 3.2, 10.68], [1.47, 4.7, 3.12], [2.22, 9.38, 0.5], [5.44, 7.63, 4.79], [9.75, 1.61, 1.01], [2.92, 7.37, 4.93], [4.05, 8.33, 2.41], [0.33, 0.1, 10.15], [7.45, 7.74, 0.63], [3.5, 0.92, 10.82], [10.73, 8.24, 10.28], [1.98, 8.35, 8.68], [1.06, 2.79, 10.44], [4.41, 0.89, 7.41], [4.4, 9.75, 9.31], [7.32, 2.37, 1.24], [5.75, 10.02, 0.81], [7.83, 5.48, 7.19], [1.77, 6.81, 1.94], [10.08, 9.71, 8.04], [7.77, 2.96, 9.45], [10.63, 6.99, 7.73], [8.41, 7.35, 9.02], [1.72, 10.89, 7.6], [10.4, 9.97, 1.61], [1.32, 0.84, 1.74], [9.83, 4.84, 9.21], [3.8, 9.25, 6.71], [5.16, 6.91, 7.38], [3.84, 7.21, 10.3], [10.92, 7.21, 4.07], [0.96, 8.78, 6.11], [10.63, 1.63, 7.75], [3.25, 4.65, 0.77], [6.64, 10.06, 7.39], [4.21, 5.66, 3.09], [9.0, 8.4, 5.88], [1.39, 5.73, 9.77], [8.13, 9.86, 9.93], [4.16, 5.1, 9.12], [1.6, 9.27, 3.24], [7.92, 7.87, 3.4], [3.97, 0.13, 2.47], [10.67, 0.11, 4.23]], "Si": [[8.98, 0.08, 1.69], [7.28, 6.69, 10.15], [7.75, 9.75, 5.91], [2.39, 8.41, 1.98], [9.3, 5.07, 2.38], [0.84, 2.97, 7.45], [4.66, 3.64, 1.21], [7.59, 6.76, 2.07], [6.69, 2.25, 10.59], [5.05, 6.59, 9.14], [6.59, 8.8, 4.12], [7.43, 9.54, 0.54], [9.18, 7.33, 4.53], [5.83, 5.15, 2.53], [3.04, 5.64, 10.31], [8.91, 3.12, 1.12], [9.31, 8.76, 9.35], [4.94, 10.89, 10.48], [2.14, 9.31, 7.23], [5.08, 9.73, 2.39], [0.71, 7.23, 9.13], [4.15, 7.22, 3.72], [10.6, 3.89, 5.63], [10.41, 8.5, 6.84], [0.5, 10.58, 2.89], [9.16, 6.09, 8.13], [1.39, 3.48, 4.28], [1.37, 8.17, 4.6], [6.92, 3.83, 4.17], [7.42, 10.93, 8.75], [8.83, 5.05, 4.72], [4.28, 7.75, 6.09], [9.12, 0.46, 4.71], [2.63, 2.09, 9.68], [8.48, 4.36, 10.16], [2.76, 5.39, 2.21], [4.88, 10.21, 7.65], [0.52, 4.22, 9.4], [2.79, 0.23, 1.23], [3.15, 8.71, 9.9], [5.18, 3.79, 5.69], [2.68, 1.35, 7.39], [6.95, 1.87, 2.88], [9.48, 2.03, 6.45], [0.38, 6.08, 2.81], [5.46, 2.31, 7.45], [0.35, 1.44, 0.34], [3.33, 2.39, 4.97], [0.17, 0.12, 8.4], [4.44, 3.44, 9.23], [4.52, 1.78, 2.94], [6.25, 5.67, 6.74], [7.74, 2.12, 7.92], [0.35, 9.62, 0.15]]}}, "density": {"method": "It's an input.", "g_per_cm3": 2.73}, "pressure": {"method": "The static pressure at that density, in r²SCAN+rVV10 by our DFT code.", "known_error": "It was within 1.5 GPa of VASP's in 19 films. It depends on the quench, and isn't a prediction of a deposited film's stress.", "gpa": -1.5}, "thermal_conductivity": {"method": "Calculated by the harmonic theory of Allen and Feldman, in r²SCAN+rVV10 without spin, by our plane-wave PAW DFT code. That relaxed the cell's atoms again at its volume, to 0.003 eV/Å, and found its force constants by perturbation theory, at 500 eV and the k-point (¼, ¼, ¼). They were interpolated to 4×4×4 wavevectors, with the long-ranged forces of the Born charges. A mode's diffusivity sums its couplings to the others by the heat flux, and we gave that sum's delta function a Gaussian's standard deviation of 1.6 meV, which is four spacings of the lower half of the modes. The modes have Bose–Einstein statistics, and the structure is frozen at every temperature. Anharmonicity, the long free paths of sound waves, any electrons' heat and a film's interfaces are left out.", "known_error": "It failed its check, and can read far too low. For 17 films of silicon nitride, silicon and carbon at room temperature, it gave a median 0.7 of the measured value, and 0.4 to 1.0 for eight in ten. It told them apart no better than one constant does. Hydrogenated silicon came out at a third of the measured value, and a bulk diamond-like carbon at under a tenth. Three carbon films read 0.8 to 1.5 at room temperature, and 0.4 to 0.9 at 100 K.", "cautions": ["Some of these results are doubtful; see the notes after them."], "at_300_k_w_per_m_k": 1.07, "along_x_y_and_z_at_300_k_w_per_m_k": [1.25, 0.976, 0.983], "by_temperature_w_per_m_k": {"100 K": 0.454, "150 K": 0.696, "200 K": 0.866, "250 K": 0.985, "300 K": 1.07, "400 K": 1.18, "500 K": 1.24, "600 K": 1.28}, "notes_on_the_results": {"cautions": ["In this cell, halving or doubling the Gaussian changes the value at 100 K by 17%."]}}, "dielectric_response": {"method": "Perturbation theory in r²SCAN+rVV10 by our DFT code, on a shifted 2×2×2 mesh, with the ions' part from the harmonic modes at Γ. One soft mode can dominate that part in a cell.", "known_error": "These weren't checked against measurements, and defect levels in a quenched cell's gap can inflate them. In 16 cells the electronic constant was a median 7% above that of a method in VASP, and the static one 11%.", "electronic_dielectric_constant": 6.89, "static_dielectric_constant": 11.0, "mean_born_charges_e": {"N": -2.84, "Si": 2.42}}, "run_times": ["r²SCAN+rVV10 relaxation, perturbation theory with a field and Allen–Feldman sums in our DFT code (100 atoms): 724 s on 16 vCPUs (AMD EPYC)."]}